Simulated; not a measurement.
{"series": "Sr on La's site in different crystals", "what_changes": "the host, in order of its band gap", "about": "These values are gathered from the members' own records, and the series may have further members that aren't given here. A pair of members is compared in the methods that have both. The methods disagree on it if two put it in opposite orders, each by more than any stated margin, and it's otherwise too close to tell if one is within that margin. Signs are counted likewise. A percentage is null where the mean size is within the margin. Agreement between methods doesn't show that they're right.", "quantities": [{"quantity": "the donor level, at which it stops being positive, in eV below the conduction-band bottom", "methods_and_checks": ["Each member is one guest atom in a supercell at one k-point, corrected for the cell's size, and usually by a larger cell in r²SCAN, which in narrow gaps has four. With VASP its structures were searched for in PBEsol and relaxed in r²SCAN, with rVV10 where that is named. The hybrids HSE06 and DD-RSH-CAM, in our DFT code, start mainly from those and from each other's, and r²SCAN's levels are set against HSE06's band edges, so the three aren't independent. Spin–orbit coupling is left out. Where an element has several sites, members may be on different ones. A value that isn't settled is left out, and the members' own records have further doubts. On 104 measured levels r²SCAN was 14% of the gap off on average, which passed our mark. It missed on 3d metals on a site and in Ge. On 105 measured levels HSE06 was 13% of the gap off on average, which passed our mark. It missed on 3d metals on a site, on interstitials and in Ge. On 98 measured levels DD-RSH-CAM was 16% of the gap off on average, which passed our mark. It missed on 3d metals on a site, on interstitials, in Ge, on single acceptors, on interstitial hydrogen and on 3d metals. The tests of the method as it's run here weren't blind: the calculation, and our rules for which values count, were refined after results on those cases had been seen, though nothing was fitted to them. In earlier blind tests against measurement, all three passed our mark on hydrogen and missed it on single donors, and r²SCAN passed it on 3d metals and missed it on single acceptors. A level in the gap is never negative, so the tally of signs says nothing here."], "members": [{"member": "La2O3 (Ia-3)", "note": "It is (+1/−1) in HSE06 and DD-RSH-CAM. It isn't settled in r²SCAN."}, {"member": "La2O3 (P-3m1)", "note": "It is (+1/−1) in each method. It was also given starting structures that our other runs suggested, which other members may have lacked.", "r²SCAN": 4.44, "HSE06": 4.23, "DD-RSH-CAM": 4.43}, {"member": "LaAlO3 (R-3c)", "note": "It is (+1/−1) in DD-RSH-CAM. None is counted, though there may be one, in r²SCAN. It isn't settled in HSE06. It has no larger supercell.", "DD-RSH-CAM": 5.3}]}, {"quantity": "the acceptor level, at which it turns negative, in eV above the valence-band top", "methods_and_checks": ["Each member is one guest atom in a supercell at one k-point, corrected for the cell's size, and usually by a larger cell in r²SCAN, which in narrow gaps has four. With VASP its structures were searched for in PBEsol and relaxed in r²SCAN, with rVV10 where that is named. The hybrids HSE06 and DD-RSH-CAM, in our DFT code, start mainly from those and from each other's, and r²SCAN's levels are set against HSE06's band edges, so the three aren't independent. Spin–orbit coupling is left out. Where an element has several sites, members may be on different ones. A value that isn't settled is left out, and the members' own records have further doubts. On 104 measured levels r²SCAN was 14% of the gap off on average, which passed our mark. It missed on 3d metals on a site and in Ge. On 105 measured levels HSE06 was 13% of the gap off on average, which passed our mark. It missed on 3d metals on a site, on interstitials and in Ge. On 98 measured levels DD-RSH-CAM was 16% of the gap off on average, which passed our mark. It missed on 3d metals on a site, on interstitials, in Ge, on single acceptors, on interstitial hydrogen and on 3d metals. The tests of the method as it's run here weren't blind: the calculation, and our rules for which values count, were refined after results on those cases had been seen, though nothing was fitted to them. In earlier blind tests against measurement, all three passed our mark on hydrogen and missed it on single donors, and r²SCAN passed it on 3d metals and missed it on single acceptors. A level in the gap is never negative, so the tally of signs says nothing here."], "members": [{"member": "La2O3 (Ia-3)", "note": "It is (+1/−1) in HSE06 and DD-RSH-CAM. It rests on a trapped carrier's orbital in r²SCAN.", "r²SCAN": 0.74, "HSE06": 0.7}, {"member": "La2O3 (P-3m1)", "note": "It is (+1/−1) in each method. It was also given starting structures that our other runs suggested, which other members may have lacked.", "r²SCAN": 0.85, "HSE06": 1.0, "DD-RSH-CAM": 1.8}, {"member": "LaAlO3 (R-3c)", "note": "It is (+1/−1) in DD-RSH-CAM. It rests on a trapped carrier's orbital in r²SCAN. It isn't settled in HSE06. It has no larger supercell.", "r²SCAN": 0.62, "DD-RSH-CAM": 1.11}]}, {"quantity": "formation energy from the elements at 0 K, with the Fermi level in mid-gap, in eV", "methods_and_checks": ["The guest comes from its element at 0 K, and any atom that it replaces returns to its own, so no compound limits their chemical potentials. The Fermi level is in the middle of HSE06's gap, and each method has its own lowest charge there. The elements have r²SCAN's structures and magnetic orders in each method, but for weak moments and moves worth under 0.05 eV, and any change that r²SCAN found in a larger supercell is added in each. Unless it's noted otherwise, the r²SCAN and rev-vdW-DF2 values are VASP's, shifted by our DFT code's difference from it on single points in r²SCAN. The HSE06 value comes from the same code and supercells as its levels, with no dispersion forces. The rev-vdW-DF2 value comes from single points in VASP on r²SCAN's structures and spins, at each charge within 0.5 eV of the lowest in r²SCAN. HSE06's and rev-vdW-DF2's formation energies haven't been checked against measurements."], "members": [{"member": "La2O3 (Ia-3)", "note": "HSE06's value rests on elemental La, and a hybrid is poorly suited to a metal with partly filled d bands.", "r²SCAN": 2.38, "HSE06": 2.51, "rev-vdW-DF2": 2.06}, {"member": "La2O3 (P-3m1)", "note": "HSE06's value rests on elemental La, and a hybrid is poorly suited to a metal with partly filled d bands. It was also given starting structures that our other runs suggested, which other members may have lacked.", "r²SCAN": 2.13, "HSE06": 2.25, "rev-vdW-DF2": 1.81}, {"member": "LaAlO3 (R-3c)", "note": "HSE06's value rests on elemental La, and a hybrid is poorly suited to a metal with partly filled d bands. It has no larger supercell.", "r²SCAN": 1.93, "HSE06": 1.97}]}]}